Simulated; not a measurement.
{"formula": "In5Br3Cl2", "space_group": "C2/m", "property": "refractive index and optical absorption", "method": {"name": "r²SCAN+rVV10 by independent particles, moved to HSE06's gap, without excitons, local fields, phonons or spin–orbit coupling", "program": "dft", "known_error": "In our tests on 54 crystals with direct gaps over 1.2 eV, it missed the refractive index measured below the gap by 3% on average, while Abbe numbers were about a quarter too high, and absorption near the edge was often only half the measured."}, "notes": ["The onsets share the error of HSE06's gap. In our tests on 31 oxides and halides of Zn, Cd, Ga, In, Ge, Sn or Sb, HSE06's gap was nearly always narrower than the measured one, by 0.55 eV on average.", "Coordinates of k are in the reciprocal axes of the conventional cell.", "The remaining notes are on the crystal's structure and ground state.", "The gap of a halide in r²SCAN+rVV10 is typically 25 to 35% too narrow, by our tests."], "caution": "Some of these results are doubtful; see the notes after them.", "values": {"refractive_index_at_long_wavelengths": 2.65, "electronic_permittivity": 7.01, "refractive_index_at_589_nm": 2.88, "birefringence_at_long_wavelengths": 0.004, "birefringence_at_589_nm": 0.008, "abbe_number": null, "onset_of_direct_absorption_at_1_per_μm_eV": 1.5, "onset_above_band_gap_eV": 0.03, "onset_of_direct_absorption_at_10_per_μm_eV": 2.86, "direct_absorption_at_589_nm_per_μm": 5.9, "efficiency_of_an_ideal_solar_cell_0.5_μm_thick_by_direct_absorption_percent": 31.0}, "structure": {"cell": {"a": 16.343, "b": 5.487, "c": 6.724, "beta": 105.99}, "sites": [["In", "2a", 0, 0, 0], ["In", "4i", 0.1997, 0, 0.8008], ["In", "4i", 0.4071, 0, 0.6264], ["Br", "2c", 0, 0, 0.5], ["Br", "4i", 0.2019, 0, 0.2979], ["Cl", "4i", 0.4026, 0, 0.0914]], "relaxed_in": "r²SCAN+rVV10", "starting_structure": "a calculated one from the Alexandria database"}, "ground_state": {"method": "r²SCAN+rVV10", "program": "dft", "energy_above_hull_meV_per_atom": 56, "magnetic_order": "none"}, "notes_on_the_results": {"notes": ["Every transition is moved up by 0.28 eV, which makes the least direct gap 1.48 eV, as in HSE06. That is also its band gap, to within 0.02 eV.", "The transition across r²SCAN+rVV10's least direct gap, at the zone-boundary point k = (0.5, 0.5, −0.5), is allowed: its Kane energy 2|p|²/m is 3.13 eV, as a mean over polarisations.", "The polarisations' onsets lie close together: their spread, from where one reaches 1 per μm to where all do, is 0.01 eV.", "Up to 8 eV, the mean ε₂, smoothed by 0.1 eV, has peaks of 13 at 4.4 eV and 10 at 5.6 eV.", "Light of 589 nm lies above the direct gap, so the index there is the real part of a complex one, which we haven't tested and which can change fast with the wavelength. The mean index rises by 0.0551 from 656 to 486 nm, for an Abbe number of 34.1, which doesn't count, since the crystal absorbs at or near those wavelengths.", "Sunlight (AM1.5G) offers 30.0 mA/cm² above the band gap of 1.47 eV, of which a film 500 nm thick on a mirror, with no reflection at its front, absorbs 28.7. With only the radiative loss of a perfect absorber with that gap, a film's efficiency would be 31.0%.", "The remaining notes are on the crystal's structure and ground state.", "The crystal's relaxation moved far from the starting structure."]}, "run_times": {"this_property": ["HSE06 single point with band energies (10 atoms, 60 k-points, bands at 4 k-points): 43 s on 16 vCPUs (Intel Xeon).", "r²SCAN+rVV10 single point with independent-particle optics (10 atoms, 60 k-points, 102 bands, k·p interpolation between the k-points): 2.7 min on 4 vCPUs (Intel Xeon).", "r²SCAN+rVV10 single point with independent-particle optics (10 atoms, 60 k-points, 1 k-point for the optics, 17 empty bands): 26 s on 4 vCPUs (Intel Xeon).", "Together these used 24 vCPU-minutes."]}}